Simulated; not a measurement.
{"formula": "SbI3", "space_group": "R-3", "property": "point defect", "of": {"defect": "interstitial Sb"}, "method": {"name": "HSE06 supercell at one k-point, with the atoms held where r²SCAN+rVV10 left them after a search in PBEsol, and corrected for its size", "program": "VASP 6.6.1, with our DFT code for the band gap and the permittivities, and pydefect 0.10.1 for the correction"}, "notes": ["Charges from +3 to −1 were calculated, in a supercell of 48 atoms whose images lie 13.3 Å apart. There, at one mean-value k-point, away from Γ, VASP relaxed 23 defect structures with PBEsol, and then, with r²SCAN+rVV10, the best at each charge that the defect held. A relaxation stops, often at its first step in the second functional, once it is predicted to gain under 4 meV more in the first or 8 meV in the second, and that gain is counted. One that runs out of steps may have up to 50 meV left. The size correction (after Kumagai and Oba) uses a static permittivity of 7 to 22 by axis.", "Only the nearest neighbours are listed, so longer bonds may be left out.", "The remaining notes are on the crystal's structure and ground state.", "The gap of a halide in r²SCAN+rVV10 is typically 25 to 35% too narrow, by our tests.", "With spin–orbit coupling a gap in r²SCAN+rVV10 is usually too narrow, so it needn't be nearer the real one than the gap without."], "caution": "Some of these results are doubtful; see the notes after them.", "values": {"host_band_gap_eV": 2.61, "stable_charges": [3, -1], "further_charges_may_be_stable": true, "transition_levels": [{"charges": "+3/-1", "above_valence_band_eV": 1.26, "below_conduction_band_eV": 1.35}]}, "structure": {"cell": {"a": 7.424, "c": 20.703}, "sites": [["Sb", "6c", 0, 0, 0.1683], ["I", "18f", 0.0058, 0.3366, 0.919]], "relaxed_in": "r²SCAN+rVV10", "starting_structure": "a measured one from the Crystallography Open Database"}, "ground_state": {"method": "r²SCAN+rVV10", "program": "our DFT code", "energy_above_hull_meV_per_atom": 0, "magnetic_order": "none"}, "notes_on_the_results": {"notes": ["VASP then ran HSE06 on five of the defect's structures and on the perfect cell, with the atoms held. Those are the states that were stable in r²SCAN or might become so, and the hybrid hasn't tested any other charge. The valence-band top is the perfect cell's highest level, moved by r²SCAN's step from its k-point to the true top, and the gap of 2.6 eV is HSE06's by our DFT code. These values leave out spin–orbit coupling, which narrows the ground state's gap by 0.41 eV.", "As the Fermi level rises through the gap, the defect's charge goes from +3 to −1. (+3/−1) lies 1.26 eV above the valence-band top and 1.35 eV below the conduction-band bottom. It takes more than one electron at once (negative U), and there the charge +2 lies 0.38 eV higher, +1 lies 0.43 eV higher and 0 lies 0.45 eV higher.", "Counting from the valence-band top, the study from r²SCAN+rVV10's energies, in the same gap, has (+3/−1) at 1.27 eV.", "At a charge of +3, it has 6 I at 3.08 Å. At a charge of −1, it has 1 I at 2.68 Å and 2 Sb at 2.90 Å, and one I atom has moved 1.7 Å away from it.", "At a charge of −1 at least one starting structure didn't settle, or rearranged the whole cell, and is left out. The search stops at a charge of +3, though the defect has more electrons to lose. So a level may be missing where the Fermi level is low.", "HSE06 often makes so wide a gap too narrow, by a few tenths of an eV or, in the widest, by over 2 eV, so levels may lie further from one edge or both than is given, and one just inside the true gap may be missed."], "on_the_method": {"known_error": "This sort of defect wasn't checked systematically, but donors' levels deeper than 0.1 eV were 0.3 eV from measured ones on average, and anion vacancies' 0.5 eV."}}, "run_times": {"this_property": ["Our DFT code, r²SCAN single point, 2 runs (8 atoms): 9 s (3×3×3 k-mesh) and 13 s (5×5×5 k-mesh) on 4 vCPUs (AMD EPYC).", "Our DFT code, r²SCAN single point with band energies, 3 runs (8 atoms, 3×3×3 k-mesh): from 11 s (bands at 15 k-points) to 17 s (bands at 51 k-points) on 4 vCPUs (AMD EPYC), summing to 43 s.", "Our DFT code, HSE06 single point with band energies (8 atoms, 3×3×3 k-mesh, bands at 6 k-points): 50 s on 16 vCPUs (AMD EPYC).", "Our DFT code, r²SCAN single point with band energies (8 atoms, 4×4×4 k-mesh, bands at 4 k-points): 12 s on 4 vCPUs (AMD EPYC).", "Our DFT code, r²SCAN DFPT Γ-point phonons, permittivity and Born charges with their ground state (8 atoms, 4×4×4 k-mesh, further k-points of its own for the field's response): 23 s on 16 vCPUs (AMD EPYC).", "pydefect, finite-size charge corrections, 29 runs: 2 to 3 s each on 4 vCPUs, summing to 60 s.", "Its runs, timed or not, include those on the perfect crystal, and the semilocal search for the defect's structures."]}}